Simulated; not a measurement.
{"step": "C–F → bare C + F in a nearby bond", "site": "a dangling bond on C, backed by three Si", "place": "0.8 Å into the 4H-SiC from interface 2, the C face, (000-1), of 4H-SiC under SiO₂", "stack": "SiO₂ on the polar faces of 4H-SiC", "series": ["F that leaves one passivated site, to end in a nearby bond (at H186, a dangling bond on C, backed by three Si) in a stack of SiO₂ on the polar faces of 4H-SiC, by the charge", "the step X–F → bare X + F in a nearby bond (X is the site's own atom), at the dangling bonds in a stack of SiO₂ on the polar faces of 4H-SiC"], "model": "The clean cell has 282 atoms and is 11.1 × 11.1 Å in the plane. It repeats 15 Å of 4H-SiC and 11 Å of amorphous SiO₂, with no vacuum. In the plane the 4H-SiC has r²SCAN's lattice constant (a = 3.078 Å). The film is one small, fully bonded network of about 2.2 g/cm³, which stands in for the glass. Interface 1 has 11 Si–O bonds to the film, with one C adatom on three Si. Interface 2 has eight C–Si and three C–O bonds to the film. The cell is one of 48 networks that were annealed by switching bonds under a model of springs, with eight H atoms on chosen sorts of site. The learned potential PET-MAD relaxed the lowest, and r²SCAN chose among eight for a low energy, a clean gap, a small field in the channel and a usual density. The cell was aged until 47 anneals and pushes with PET-MAD proposed nothing that r²SCAN put 0.01 eV lower. r²SCAN then relaxed its atoms and its period. A real interface has many local structures, and this is only one.", "method": "Plane-wave PAW DFT in our DFT code, with waves that fade out about a cutoff of 510 eV and end at 561, the one k-point (¼, ¼, ¼) and 0.01 eV of Gaussian smearing. A model of springs sketched routes for this step, with its possible partners and the sides from which they meet. A learned potential followed those, and proposed 4 routes. The meta-GGA r²SCAN took a single point at each one's top, and relaxed the ends of each, with all atoms free in a fixed lattice. It ran a climbing-image nudged elastic band of five inner images on 1 of them. The screened hybrid HSE06 then relaxed that route's ends and band again. The values in the double range-separated hybrid HISS are single points on HSE06's structures. The values in the GGA RPBE are single points on r²SCAN's structures. The periodic images of each stage's fitted dipole are removed by this study's own model of layered dielectrics. Every functional's start, top and end were solved with a search for lower electronic states. This is one step at one site of one model, and another mechanism can be lower. The energies have no vibrations, tunnelling or temperature.", "known_errors": "Against 10 measured activation energies of H₂'s reaction with dangling bonds and of the H's loss, with zero-point terms, HSE06 was 0.35 eV off on average (16% of their size). That missed our marks, but beat predicting no change between like cases. The others' mean misses were: HISS 0.36 eV (17%), r²SCAN 0.39 eV (18%). At the Si and Ge of a channel, its barriers counted from H₂ in the gas were on average 0.33 eV too low (21%), and its energies to free an H atom 0.48 eV too high (18%). Some of the measured barriers count from H₂ dissolved in the oxide, which could move that first error by 0.1 eV (6%) either way. Those are all in Si, SiGe, SiC or SiO₂, and no other material's, passivant's or step's energy was checked. In 162 cases drawn at random, a wider search from another seed found a top over 0.1 eV lower in r²SCAN for 11, by up to 1.05 eV (65% of its barrier). In 124 cases, VASP's r²SCAN barrier on the same structures differed by 0.01 eV on average (0.9%). A site alone was relaxed once from the clean stack's structure, with no search for lower forms. ", "notes": ["In r²SCAN another route's end, with the products placed otherwise, lies 0.18 eV under this one's, so the barrier from there is that much higher.", "In HSE06, HISS and r²SCAN the top is lower with more unpaired spins than the path had, and has that state's energy, without a relaxation of its own."], "conventions": "The reaction energy is the end's less the start's. Each is this route's own local minimum, with the reactants or the products side by side, and their lowest form can lie well under it. Atoms keep their numbers in the clean stack, but for added ones and the site's own H, which follow those, and z runs across the layers. Each near atom is given in one periodic image, so a bond may cross the cell's edge. An IAO charge is an atom's charge in our DFT code's intrinsic atomic orbitals.", "bonds_in_HSE06": {"broken": ["C5–Si27", "C12–F283"], "formed": ["C5–F283", "Si27–F283"]}, "barrier_eV": {"HSE06": 4.74, "HISS": 4.85, "r²SCAN": 4.56, "RPBE": 4.37}, "reverse_barrier_eV": {"HSE06": 0.24, "HISS": 0.26, "r²SCAN": 0.13, "RPBE": 0.03}, "reaction_energy_eV": {"HSE06": 4.49, "HISS": 4.59, "r²SCAN": 4.43, "RPBE": 4.34}, "agreement_of_the_functionals": {"spread_of_the_barrier": "0.48 eV, or 10% of HSE06's barrier", "all_give_the_reaction_energy_one_sign": true}, "paths": {"HSE06": {"note": "These energies are of the electronic state that the band followed. With the atoms unmoved, the search for lower states lowered the top by 0.24 eV. Only the start, top and end were searched.", "distance_along_it_angstrom": [0.0, 0.62, 1.22, 1.85, 2.52, 2.94, 3.39], "uncorrected_energy_eV": [0.0, 0.12, 0.98, 3.19, 4.98, 4.67, 4.49], "lengths_angstrom": {"C5–Si27": [1.88, 1.89, 1.93, 2.24, 2.79, 2.89, 3.0], "C5–F283": [3.08, 2.92, 2.54, 2.25, 1.93, 1.59, 1.49], "C12–F283": [1.42, 1.43, 1.55, 2.0, 2.18, 2.27, 2.31], "Si27–F283": [2.51, 2.41, 2.07, 1.78, 1.73, 1.73, 1.69]}}, "r²SCAN": {"distance_along_it_angstrom": [0.0, 0.56, 1.13, 1.65, 2.18, 2.79, 3.35], "uncorrected_energy_eV": [0.0, 0.07, 0.58, 1.89, 3.74, 4.59, 4.43], "lengths_angstrom": {"C5–Si27": [1.88, 1.89, 1.91, 2.0, 2.45, 2.89, 3.0], "C5–F283": [3.08, 2.99, 2.65, 2.37, 2.18, 1.87, 1.54], "C12–F283": [1.45, 1.45, 1.5, 1.87, 2.08, 2.19, 2.29], "Si27–F283": [2.51, 2.45, 2.19, 1.9, 1.75, 1.71, 1.69]}}}, "rates": {"about": "Estimates as (kT/h) exp(−barrier/kT), with any zero-point term above, and with no entropy or tunnelling. They are for atoms that already lie as at that end, so the supply of a reactant isn't in them. A barrier under 0.15 eV has none, nor has a path with no top between its ends, or an end that is held or that lies over a dip. The isotope ratio is from the harmonic partition functions of the modes above. An error of 0.1 eV is a factor of 18 at 125 °C, and of 6 at 400 °C.", "forward at 125 °C": {"log10_per_second": {"HSE06": -47.1, "HISS": -48.5, "r²SCAN": -44.8, "RPBE": -42.4}, "spread_in_decades": 6.1}, "forward at 400 °C": {"log10_per_second": {"HSE06": -22.3, "HISS": -23.2, "r²SCAN": -21.0, "RPBE": -19.6}, "spread_in_decades": 3.6}, "reverse at 125 °C": {"log10_per_second": {"HSE06": 9.9, "HISS": 9.6}, "spread_in_decades": 0.3}, "reverse at 400 °C": {"log10_per_second": {"HSE06": 11.4, "HISS": 11.2}, "spread_in_decades": 0.2}}, "electrons_in_HSE06": {"gap of 4H-SiC, eV": 3.13, "start": {"iao_charges": {"F283": -0.31, "C12": -0.51, "C5": -1.09, "Si27": 1.06}}, "top": {"iao_charges": {"F283": -0.44, "C12": -0.94, "C5": -0.84, "Si27": 1.26}, "hirshfeld_spins": {"C12": 0.48, "C5": -0.42}, "localised orbitals over the valence edge of 4H-SiC": [{"eV": -0.12, "spin": "up", "filling": 1.0, "largest_shares": {"C12": 0.27, "C41": 0.06}}, {"eV": 1.02, "spin": "down", "filling": 1.0, "largest_shares": {"C5": 0.41, "F283": 0.09, "C12": 0.08, "C7": 0.08}}, {"eV": 2.35, "spin": "down", "filling": 0.0, "largest_shares": {"C12": 0.45, "F283": 0.07}}]}, "end": {"iao_charges": {"F283": -0.27, "C12": -1.22, "C5": -0.6, "Si27": 1.24}, "localised orbitals over the valence edge of 4H-SiC": [{"eV": 0.86, "spin": "both", "filling": 1.0, "largest_shares": {"C12": 0.53}}, {"eV": 3.54, "spin": "both", "filling": 0.0, "largest_shares": {"Si27": 0.1, "Si54": 0.04, "C5": 0.04, "C42": 0.03}}]}}, "ends_in_HSE06": {"start": [{"atom": "F283", "bonds_angstrom": {"C12": 1.423}}, {"atom": "C12", "bonds_angstrom": {"F283": 1.423, "Si27": 1.87, "Si29": 1.89, "Si26": 1.89}, "bond_angles_degrees": [98.5, 107.1, 110.4, 112.6, 113.2, 113.8]}, {"atom": "C5", "bonds_angstrom": {"Si27": 1.88, "Si22": 1.881, "Si213": 1.903, "Si19": 1.916}, "bond_angles_degrees": [105.7, 106.9, 109.1, 109.9, 111.9, 113.0]}, {"atom": "Si27", "bonds_angstrom": {"C42": 1.858, "C12": 1.87, "C11": 1.879, "C5": 1.88}, "bond_angles_degrees": [105.6, 106.6, 108.6, 109.8, 111.2, 114.6]}], "end": [{"atom": "F283", "bonds_angstrom": {"C5": 1.492, "Si27": 1.69}, "bond_angles_degrees": [140.9]}, {"atom": "C12", "bonds_angstrom": {"Si26": 1.745, "Si27": 1.749, "Si29": 1.8}, "bond_angles_degrees": [101.6, 114.7, 120.1]}, {"atom": "C5", "bonds_angstrom": {"F283": 1.492, "Si19": 1.897, "Si22": 1.897, "Si213": 1.917}, "bond_angles_degrees": [84.7, 94.5, 112.1, 114.3, 115.7, 126.1]}, {"atom": "Si27", "bonds_angstrom": {"F283": 1.69, "C12": 1.749, "C42": 1.833, "C11": 1.839}, "bond_angles_degrees": [84.3, 96.4, 113.1, 113.1, 117.5, 124.3]}]}, "near_atoms_in_HSE06_angstrom": {"start": {"F283": [0.36, -1.43, -0.48], "Si27": [-0.7, -0.29, 1.49], "C5": [-0.19, 1.35, 0.73], "Si213": [-0.18, 1.27, -1.18], "C12": [0.58, -1.53, 0.92], "O266": [-1.6, 0.61, -1.58], "O263": [0.98, 0.73, -2.14], "Si206": [-2.39, -0.68, -1.04], "C11": [-2.38, -0.81, 0.82], "Si22": [1.46, 1.9, 1.45], "O237": [-1.74, -1.98, -1.71], "Si29": [2.35, -1.03, 1.36], "O233": [2.45, -1.25, -1.72], "C6": [2.82, 0.78, 0.83], "Si19": [-1.5, 2.62, 1.3], "C42": [-0.69, -0.32, 3.35], "Si210": [1.78, -0.42, -2.9], "O255": [-0.2, 2.79, -1.65], "Si26": [0.15, -3.3, 1.42], "Si209": [-1.52, -3.47, -1.17], "Si21": [-2.82, -2.55, 1.42], "C8": [-1.55, -3.74, 0.69], "H184": [1.91, 3.59, -0.23], "O228": [-0.02, -3.85, -1.66], "C44": [2.32, -1.05, 3.27], "C9": [1.89, 3.61, 0.86], "Si47": [-1.96, 0.91, 3.94], "C7": [-1.08, 4.36, 0.57], "Si54": [-1.11, -2.06, 3.95], "C41": [0.16, -3.29, 3.3], "C10": [1.43, -4.5, 0.77]}, "top, those over 0.1 Å from the start": {"F283": [0.0, 0.0, 0.0], "Si27": [-0.66, -0.69, 1.44], "C5": [-0.09, 1.87, 0.48], "Si213": [-0.28, 1.47, -1.37], "C12": [0.68, -1.77, 1.08], "O266": [-1.73, 0.74, -1.58], "O263": [0.92, 0.87, -2.25], "O237": [-1.49, -1.85, -1.59], "O233": [2.23, -1.23, -1.6], "O255": [-0.44, 2.9, -2.04], "Si26": [0.19, -3.42, 1.42]}, "end, those over 0.1 Å from the start": {"F283": [-0.12, 0.38, 0.54], "Si27": [-0.71, -0.84, 1.55], "C5": [-0.06, 1.87, 0.43], "Si213": [-0.24, 1.55, -1.45], "C12": [0.64, -1.77, 0.93], "O266": [-1.62, 0.71, -1.5], "O263": [0.96, 0.88, -2.24], "Si22": [1.57, 2.02, 1.39], "O237": [-1.48, -1.85, -1.59], "Si29": [2.26, -1.11, 1.34], "O233": [2.28, -1.21, -1.62], "O255": [-0.44, 2.97, -2.11], "Si209": [-1.46, -3.4, -1.14], "H184": [2.02, 3.69, -0.25], "C9": [1.99, 3.7, 0.84]}}, "run_times": ["r²SCAN relaxation in our DFT code (282 atoms): 48 s on 16 vCPUs (AMD EPYC).", "r²SCAN single point with a search for lower states in our DFT code, 6 runs (282 atoms): 100 to 561 s each on 16 vCPUs (AMD EPYC, AMD EPYC 9755, Intel Xeon).", "sketches of the reaction's routes from a model of springs: 6 s on 2 vCPUs (AMD EPYC).", "searches for saddles and their ends with a learned potential, and not DFT (282 atoms): 28 s on one shared H100.", "r²SCAN single point in our DFT code, 4 runs (282 atoms): 28 to 116 s each on 16 vCPUs (AMD EPYC, Intel Xeon).", "r²SCAN relaxation of a reaction's end in our DFT code, 9 runs (282 atoms): 49 to 434 s each on 16 vCPUs (AMD EPYC, AMD EPYC 9755, Intel Xeon).", "r²SCAN elastic band in our DFT code (282 atoms): 758 s on 16 vCPUs (Intel Xeon 6975P-C).", "HSE06 relaxation in our DFT code (282 atoms): 221 s on 16 vCPUs (AMD EPYC).", "HSE06 single point with a search for lower states in our DFT code (282 atoms): 29 s on one H200.", "HSE06 relaxation of a reaction's end in our DFT code, 2 runs (282 atoms): 206 to 212 s each on 16 vCPUs (AMD EPYC).", "HSE06 elastic band in our DFT code (282 atoms): 1,642 s on 32 vCPUs (AMD EPYC).", "HSE06 single point with a search for lower states in our DFT code, 4 runs (282 atoms): 553 to 888 s each on 32 vCPUs (AMD EPYC, Intel Xeon).", "HSE06 relaxation of a reaction's end in our DFT code (282 atoms): 13 s on one H100.", "HSE06 single point with a search for lower states in our DFT code (282 atoms): 30 s on one H100.", "HISS single point with a search for lower states in our DFT code, 4 runs (282 atoms): 721 to 1,492 s each on 32 vCPUs (Intel Xeon).", "HISS single point with a search for lower states in our DFT code (282 atoms): 53 s on one H200.", "HISS single point with a search for lower states in our DFT code (282 atoms): 46 s on one H100.", "RPBE single point with a search for lower states in our DFT code, 6 runs (282 atoms): 92 to 344 s each on 16 vCPUs (AMD EPYC, Intel Xeon, Intel Xeon Platinum 8488C)."]}